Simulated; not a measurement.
{"formula": "W2MoSe4S2", "space_group": "P3m1", "property": "piezoelectric response", "method": {"name": "r²SCAN+rVV10, from the Berry phases and stresses of strained cells, the Born charges and the vibrations at Γ, at 0 K, with the response to a field in r²SCAN", "program": "dft", "known_error": "In our tests of r²SCAN on three crystals like wurtzite, d₃₃ was 2 to 20% from the measured one, and a soft crystal's coefficients, or those whose electrons' and atoms' parts largely cancel, can be much further off."}, "notes": ["The coefficients are the independent ones of one domain, in Voigt's notation, with x along a and y in the plane of a and b. e is for a held strain, and d for a free crystal. Both change sign in the inverted crystal.", "The values leave out spin–orbit coupling.", "The remaining notes are on the crystal's structure and ground state.", "With spin–orbit coupling a gap in r²SCAN+rVV10 is usually too narrow, so it needn't be nearer the real one than the gap without."], "caution": "Some of these results are doubtful; see the notes after them.", "structure": {"cell": {"a": 3.254, "c": 19.983}, "sites": [["W", "1a", 0, 0, 0], ["W", "1a", 0, 0, 0.3498], ["Mo", "1b", "1/3", "2/3", 0.6695], ["Se", "1a", 0, 0, 0.5856], ["Se", "1a", 0, 0, 0.7533], ["Se", "1b", "1/3", "2/3", 0.0842], ["Se", "1b", "1/3", "2/3", 0.9158], ["S", "1b", "1/3", "2/3", 0.273], ["S", "1b", "1/3", "2/3", 0.4266]], "relaxed_in": "r²SCAN+rVV10", "starting_structure": "a calculated one from the Alexandria database"}, "values": {"largest_longitudinal_e_C_per_m2": null, "largest_longitudinal_d_pC_per_N": null, "largest_shear_d_pC_per_N": null, "size_of_hydrostatic_d_pC_per_N": null, "largest_longitudinal_g_mV_m_per_N": null, "largest_thickness_coupling_k2_percent": null, "largest_shear_thickness_coupling_k2_percent": null, "largest_clamped_film_e31f_C_per_m2": null, "largest_harvesting_figure_GPa": null, "e_C_per_m2": null, "d_pC_per_N": null}, "ground_state": {"method": "r²SCAN+rVV10", "program": "dft", "energy_above_hull_meV_per_atom": 21, "magnetic_order": "none"}, "notes_on_the_results": {"notes": ["No reliable coefficients were found. With the atoms free, the lowest eigenvalue of the elastic constants, which counts a shear's constant twice, is −295.3 GPa, and still −13.1 GPa with the vibrations and strains stiffened by their likely error, so in this method the structure is mechanically unstable. The lowest eigenvalue belongs to the strain ε₄, with x along a and y in the plane of a and b. What the strained cells gave in r²SCAN+rVV10 follows. Those numbers are for a cell that is held in this shape, and don't count as results. Elastic constants, with the atoms free and no field: C₁₁ = 208, C₁₂ = 46.3, C₁₃ = 8.6, C₃₃ = 42.5, C₄₄ = −148 and C₁₄ = −0.5 GPa. Piezoelectric stress coefficients, with x along a and y in the plane of a and b: e₁₅ = 0.04, e₂₂ = −0.06, e₃₁ = 0.00 and e₃₃ = −0.01 C/m².", "The lowest vibration at Γ, at 4 cm⁻¹, is too near zero to tell whether the crystal would distort.", "The remaining notes are on the crystal's structure and ground state.", "At its size, the gap in r²SCAN+rVV10 is typically 20 to 40% too narrow, by our tests, and can be under half the real one."]}, "run_times": {"this_property": ["r²SCAN+rVV10 finite-difference Γ-point phonons with their ground state (9 atoms, 144 k-points): 3.4 min on 16 vCPUs (Intel Xeon).", "r²SCAN DFPT permittivity and Born charges with their ground state (9 atoms, 144 k-points, further k-points of its own for the field's response): 29 s on 16 vCPUs (Intel Xeon).", "r²SCAN+rVV10 single point with Berry-phase polarisation (9 atoms, 588 k-points): 51 s on 4 vCPUs (Intel Xeon).", "r²SCAN+rVV10 single point with Berry-phase polarisation, 4 runs (9 atoms, 588 k-points): 16 to 45 s each on 16 vCPUs, summing to 2.0 min.", "Together these used 97 vCPU-minutes."]}}